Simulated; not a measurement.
{"formula": "ZnV3O(PO4)3", "space_group": "P2_1", "property": "electric field gradients and quadrupole couplings", "method": {"name": "r²SCAN+U (U = 1 eV on V)", "program": "dft", "known_error": "In our tests on 74 crystals, none a known magnet or with a U, 83 quadrupole couplings lay typically 10% from the measured ones, but small ones can be far off, and in four salts with nearly degenerate d orbitals Fe's Mössbauer splittings were mostly 1.6 to 3 times too large."}, "notes": ["The gradients are for atoms at rest. Vzz is the tensor's principal value of largest size. A coupling is the size of eQVzz/h, for the isotope's tabulated quadrupole moment Q (Stone, IAEA, INDC(NDS)-0833, 2021). A site's number counts its element's sites in the structure's order.", "The gradients are those of the magnetic state, whose order, uneven filling of the orbitals or slight distortion can give a site a gradient or an asymmetry that the structure's symmetry forbids. Where it makes a site's atoms differ, the largest is given. An NQR line leaves out the hyperfine field of that order, which would split it.", "The remaining notes are on the crystal's structure and ground state.", "In our tests on oxides, the gap in r²SCAN with a U missed measured ones by 0.5 eV on average, and was about as often too wide as too narrow.", "r²SCAN+U can choose the wrong magnetic order, or give one to a crystal that really has none.", "With a U, an order of the d orbitals can distort a crystal far more than it really does."], "caution": "Some of these results are doubtful; see the notes after them.", "values": {"sites": {"Zn": {"Vzz_1e21_V_per_m2": -2.54, "asymmetry": 0.5, "isotope": "67Zn", "quadrupole_coupling_size_MHz": 7.51, "highest_NQR_line_MHz": 2.15}, "V1": {"Vzz_1e21_V_per_m2": 6.95, "asymmetry": 0.58, "Vzz_axis": "at 44° to its shortest bond (to O)", "isotope": "51V", "quadrupole_coupling_size_MHz": 8.74, "highest_NQR_line_MHz": 1.81}, "V2": {"Vzz_1e21_V_per_m2": 11.2, "asymmetry": 0.41, "Vzz_axis": "towards a neighbouring O", "isotope": "51V", "quadrupole_coupling_size_MHz": 14.1, "highest_NQR_line_MHz": 2.97}, "V3": {"Vzz_1e21_V_per_m2": 6.62, "asymmetry": 0.99, "isotope": "51V", "quadrupole_coupling_size_MHz": 8.33, "highest_NQR_line_MHz": 1.6}, "P1": {"Vzz_1e21_V_per_m2": 1.62, "asymmetry": 0.45}, "P2": {"Vzz_1e21_V_per_m2": -3.14, "asymmetry": 0.22}, "P3": {"Vzz_1e21_V_per_m2": -1.24, "asymmetry": 0.83}, "O1": {"Vzz_1e21_V_per_m2": 8.97, "asymmetry": 0.93, "isotope": "17O", "quadrupole_coupling_size_MHz": 5.55, "highest_NQR_line_MHz": 1.49}, "O2": {"Vzz_1e21_V_per_m2": 8.01, "asymmetry": 0.95, "isotope": "17O", "quadrupole_coupling_size_MHz": 4.96, "highest_NQR_line_MHz": 1.32}, "O3": {"Vzz_1e21_V_per_m2": 8.12, "asymmetry": 0.95, "isotope": "17O", "quadrupole_coupling_size_MHz": 5.03, "highest_NQR_line_MHz": 1.34}, "O4": {"Vzz_1e21_V_per_m2": 8.58, "asymmetry": 0.94, "isotope": "17O", "quadrupole_coupling_size_MHz": 5.31, "highest_NQR_line_MHz": 1.42}, "O5": {"Vzz_1e21_V_per_m2": 9.38, "asymmetry": 0.41, "isotope": "17O", "quadrupole_coupling_size_MHz": 5.81, "highest_NQR_line_MHz": 1.69}, "O6": {"Vzz_1e21_V_per_m2": 8.67, "asymmetry": 0.03, "isotope": "17O", "quadrupole_coupling_size_MHz": 5.37, "highest_NQR_line_MHz": 1.61}, "O7": {"Vzz_1e21_V_per_m2": 8.56, "asymmetry": 0.04, "isotope": "17O", "quadrupole_coupling_size_MHz": 5.3, "highest_NQR_line_MHz": 1.59}, "O8": {"Vzz_1e21_V_per_m2": 10.1, "asymmetry": 0.05, "isotope": "17O", "quadrupole_coupling_size_MHz": 6.24, "highest_NQR_line_MHz": 1.87}, "O9": {"Vzz_1e21_V_per_m2": 8.86, "asymmetry": 0.93, "isotope": "17O", "quadrupole_coupling_size_MHz": 5.48, "highest_NQR_line_MHz": 1.47}, "O10": {"Vzz_1e21_V_per_m2": 8.75, "asymmetry": 0.88, "isotope": "17O", "quadrupole_coupling_size_MHz": 5.41, "highest_NQR_line_MHz": 1.46}, "O11": {"Vzz_1e21_V_per_m2": -1.1, "asymmetry": 0.44, "isotope": "17O", "quadrupole_coupling_size_MHz": 0.683, "highest_NQR_line_MHz": 0.198}, "O12": {"Vzz_1e21_V_per_m2": 9.13, "asymmetry": 0.74, "isotope": "17O", "quadrupole_coupling_size_MHz": 5.65, "highest_NQR_line_MHz": 1.56}, "O13": {"Vzz_1e21_V_per_m2": 9.72, "asymmetry": 0.01, "isotope": "17O", "quadrupole_coupling_size_MHz": 6.02, "highest_NQR_line_MHz": 1.8}}}, "structure": {"cell": {"a": 7.328, "b": 6.245, "c": 10.702, "beta": 100.54}, "sites": [["Zn", "2a", 0.1127, 0, 0.1366], ["V", "2a", 0.1361, 0.0035, 0.7988], ["V", "2a", 0.2722, 0.5051, 0.4485], ["V", "2a", 0.4994, 0.2559, 0.0004], ["P", "2a", 0.1946, 0.5052, 0.1253], ["P", "2a", 0.2233, 0.5042, 0.7697], ["P", "2a", 0.2756, 0.0045, 0.5202], ["O", "2a", 0.0041, 0.0005, 0.9562], ["O", "2a", 0.0954, 0.6903, 0.7972], ["O", "2a", 0.0972, 0.3173, 0.7982], ["O", "2a", 0.1536, 0.508, 0.2595], ["O", "2a", 0.1576, 0.0048, 0.624], ["O", "2a", 0.2269, 0.2021, 0.4357], ["O", "2a", 0.2266, 0.8081, 0.4349], ["O", "2a", 0.2764, 0.5046, 0.6416], ["O", "2a", 0.2893, 0.7181, 0.1004], ["O", "2a", 0.2931, 0.2944, 0.1027], ["O", "2a", 0.373, 0.0087, 0.9107], ["O", "2a", 0.3976, 0.5054, 0.8772], ["O", "2a", 0.4828, 0.0047, 0.5825]], "relaxed_in": "r²SCAN+U (U = 1 eV on V)", "starting_structure": "a calculated one from the Materials Project"}, "ground_state": {"method": "r²SCAN+U", "program": "dft", "energy_above_hull_meV_per_atom": 68, "magnetic_order": "ferromagnetic", "kind_of_order_is_decided_in_this_method": false}, "notes_on_the_results": {"notes": ["By Löwdin's projections, V1's d orbitals hold 3.21 electrons, and dxy + dx²−y² − (dxz + dyz)/2 − dz² is +0.56, with z along the axis of Vzz; V2's d orbitals hold 3.16 electrons, and dxy + dx²−y² − (dxz + dyz)/2 − dz² is +0.40, with z along the axis of Vzz; V3's d orbitals hold 3.23 electrons, and dxy + dx²−y² − (dxz + dyz)/2 − dz² is +0.36, with z along the axis of Vzz. These counts move charge from anions to cations, so they compare only between sites with like neighbours, and to about 0.03 electron. A positive imbalance makes Vzz more positive, but uneven p orbitals, which aren't counted, often outweigh it.", "Where the asymmetry is near 1, Vzz's sign and axis say little.", "The remaining notes are on the crystal's structure and ground state.", "The crystal's relaxation began in space group P2_1/m with 40 atoms in the primitive cell, and didn't keep that symmetry.", "The magnetic order is undecided, since the lowest states are too close to rank with confidence.", "The gap depends on the order: in r²SCAN+U and on the same k-points, another state, with opposed spins and no net moment, has a gap that is 0.05 eV wider.", "The electrons with a U may settle in several states, and this is the lowest that a search found in this cell."]}, "run_times": {"this_property": ["r²SCAN+U single point with electric field gradients (40 atoms, 80 k-points, spin-polarised): 2.2 min on 16 vCPUs (AMD EPYC).", "r²SCAN+U single point (40 atoms, 80 k-points, spin-polarised): 3.0 min on 16 vCPUs (AMD EPYC).", "Together these used 83 vCPU-minutes."]}}